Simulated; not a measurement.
{"formula": "RbNa2LiF4", "space_group": "Cmcm", "property": "electric field gradients and quadrupole couplings", "method": {"name": "r²SCAN", "program": "dft", "known_error": "In our tests on 74 crystals, 83 quadrupole couplings of various elements lay typically 10% from the measured ones, and within 25% four times in five, though small ones can be far off."}, "notes": ["The gradients are for atoms at rest. Vzz is the tensor's principal value of largest size. A coupling is the size of eQVzz/h, for the isotope's tabulated quadrupole moment Q (Stone, IAEA, INDC(NDS)-0833, 2021). A site's number counts its element's sites in the structure's order.", "The remaining notes are on the crystal's structure and ground state.", "The gap of a halide in r²SCAN is typically 25 to 35% too narrow, by our tests."], "values": {"sites": {"Rb": {"Vzz_1e21_V_per_m2": 3.78, "asymmetry": 0.64, "isotope": "87Rb", "quadrupole_coupling_size_MHz": 12.2, "highest_NQR_line_MHz": 6.5}, "Na": {"Vzz_1e21_V_per_m2": 0.32, "asymmetry": 0.13, "Vzz_axis": "at 51° to its shortest bond (to F)", "isotope": "23Na", "quadrupole_coupling_size_MHz": 0.804, "highest_NQR_line_MHz": 0.403}, "Li": {"Vzz_1e21_V_per_m2": 0.118, "asymmetry": 0.31, "isotope": "7Li", "quadrupole_coupling_size_MHz": 0.115, "highest_NQR_line_MHz": 0.058}, "F1": {"Vzz_1e21_V_per_m2": 0.56, "asymmetry": 0.18}, "F2": {"Vzz_1e21_V_per_m2": 1.52, "asymmetry": 0.48}, "F3": {"Vzz_1e21_V_per_m2": 0.79, "asymmetry": 0.7}}}, "structure": {"cell": {"a": 3.369, "b": 11.595, "c": 11.289}, "sites": [["Rb", "4c", 0, 0.1026, 0.25], ["Na", "8f", 0, 0.3674, 0.044], ["Li", "4c", 0, 0.8342, 0.25], ["F", "4a", 0, 0, 0], ["F", "4c", 0, 0.4089, 0.25], ["F", "8f", 0, 0.253, 0.6168]], "relaxed_in": "r²SCAN", "starting_structure": "a calculated one from the Alexandria database"}, "ground_state": {"method": "r²SCAN", "program": "dft", "energy_above_hull_meV_per_atom": 22, "magnetic_order": "none"}, "notes_on_the_results": {"notes": ["Among the atoms of Na, Vzz lies along 2 different directions."]}, "run_times": {"this_property": ["r²SCAN single point with electric field gradients (16 atoms, 192 k-points): 25 s on 4 vCPUs (Intel Xeon)."]}}